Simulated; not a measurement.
{"formula": "V5Cr4Pd", "space_group": "P4/mmm", "property": "optical response and colour of a metal", "method": {"name": "r²SCAN", "program": "dft", "known_error": "In our tests on 21 metals, its reflectance near 633 nm missed the measured one by 4 percentage points in the median, but by 19 to 28 in copper, TiN and AuAl₂, and in an earlier test by 38 in VN."}, "notes": ["The spectrum is that of independent particles, without local fields or spin–orbit coupling. The free electrons' damping isn't calculated, but taken as 0.1 eV. The transitions between bands are smeared by 0.1 eV, and their lifetimes, which would smooth peaks and dips, are left out.", "A reflectance is a flat surface's at normal incidence, and the colour is that of its mirror reflection in daylight. They and ε are means over polarisations. The film is free-standing and has that mean ε, and the sunlight is AM1.5G. The sphere is far smaller than the wavelength, and a value for a range is a mean over photon energy. The dip is the lowest clear local minimum from 390 to 750 nm, and its place is only rough.", "These are the figures of the magnetic order that is given, and can change much with that order. The plasma energy and colour can be far off if the moments are false.", "The lowest plasmon is taken as the first energy at which ε₁ rises through zero with an ε₂ under 2, or under 5 if that zero is sharp. The strongest peak of energy loss can lie far higher. Over 8 eV ε₁ often grazes zero, so the plasmon can be many eV wide, and another zero could have counted. Its energy hasn't been tested against measurement.", "The remaining notes are on the crystal's structure and ground state.", "r²SCAN puts the magnetic metals Cr, Fe and Co too low in energy beside many of their compounds, so one that has been made can seem unstable, most of all where that element is among its competing phases.", "r²SCAN can give a metal moments that are too large, or that the real one lacks, and can choose the wrong order."], "values": {"unscreened_plasma_energy_of_free_electrons_eV": 3.91, "least_unscreened_plasma_energy_over_polarisations_eV": 2.8, "polarisation_of_plasmon_and_onset": "across c", "lowest_plasmon_eV": 10.58, "interband_onset_eV": null, "reflectance_percent": {"450 nm": 58, "550 nm": 54, "633 nm": 50, "650 nm": 50}, "permittivity_at_633_nm": {"ε1": 13, "ε2": 22}, "dip_in_reflectance": {"wavelength_nm": 660, "reflectance_percent": 50}, "interband_ε2": {"0.5 eV": 86, "0.75 eV": 44, "1 eV": 35, "1.25 eV": 26, "1.5 eV": 21, "2 eV": 23, "3 eV": 28, "5 eV": 9.4}, "colour_CIELAB": {"L*": 79, "a*": -2, "b*": -4, "C*": 4}, "sunlight_absorbed_by_an_opaque_piece_percent": 41, "daylight_through_a_10_nm_film_percent": 15, "width_of_hyperbolic_range_eV": 0.0, "absorption_of_a_small_sphere_in_water_um2_per_um3": {"400 to 700 nm": 7.9, "700 to 1350 nm": 5.2}, "mean_interband_ε2_from_800_to_2500_nm": 38}, "structure": {"cell": {"a": 2.961, "c": 14.951}, "sites": [["V", "1a", 0, 0, 0], ["V", "2g", 0, 0, 0.1963], ["V", "2g", 0, 0, 0.3873], ["Cr", "2h", 0.5, 0.5, 0.0981], ["Cr", "2h", 0.5, 0.5, 0.2952], ["Pd", "1d", 0.5, 0.5, 0.5]], "relaxed_in": "r²SCAN", "starting_structure": "a calculated one from the Alexandria database"}, "ground_state": {"method": "r²SCAN", "program": "dft", "energy_above_hull_meV_per_atom": 52, "magnetic_order": "ferrimagnetic"}, "notes_on_the_results": {"notes": ["The free electrons' plasma energy is 3.91 eV (4.4 across c and 2.8 along c). The plasmon is given for light polarised across c, where the crystal conducts best. That polarisation's ε₁ first rises through zero at 1.34 eV, but with an ε₂ of 22 that is too damped to count as a plasmon. The lowest zero that is sharp, or has little loss, is the plasmon at 10.58 eV.", "Up to 8 eV, the mean ε₂ of the transitions between bands has a local peak of 31 at 2.5 eV. For light polarised across c, the ε₂ of the transitions between bands is already over 1 at 0.3 eV, the lowest energy that is looked at, so no onset is given. A clear window, in which it stays under 1 just above the plasmon, is looked for only where the plasmon lies under 5 eV.", "At 633 nm, depending on the polarisation, it reflects 52% across c and 47% along c, a contrast of 5 points.", "The absorption of a small sphere of it in water has no strong, clear peak between 0.5 and 5 eV, but rises to 40 μm² per μm³ by 5 eV. The sphere's plasmon needs ε₁ near −3.5 and a small ε₂.", "From 2.87 eV to 3.27 eV, ε₁ is negative for one polarisation and positive for another, and that is the widest of several such stretches. But to count as hyperbolic it has to be larger in size than ε₂ in both, and no such range is 0.05 eV wide. Within that stretch it comes nearest at 3.13 eV, where ε is −2.7 + 26i across c and 3.0 + 28i along c."]}, "run_times": {"this_property": ["r²SCAN single point with independent-particle optics (10 atoms, 676 k-points, 338-point k-mesh for the optics, 164 bands, k·p interpolation between the k-points, spin-polarised): 4.5 min on 4 vCPUs (AMD EPYC)."]}}